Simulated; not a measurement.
{"formula": "C17H18N2O3", "space_group": "P-1", "property": "electric field gradients and quadrupole couplings", "method": {"name": "r²SCAN+rVV10", "program": "dft", "known_error": "In our tests on 74 crystals, 83 quadrupole couplings of various elements lay typically 10% from the measured ones, and within 25% four times in five, though small ones can be far off."}, "notes": ["The gradients are for atoms at rest. Vzz is the tensor's principal value of largest size. A coupling is the size of eQVzz/h, for the isotope's tabulated quadrupole moment Q (Stone, IAEA, INDC(NDS)-0833, 2021). A site's number counts its element's sites in the structure's order.", "Our tests had no ²H, and no ¹⁴N in a molecule. Where water or a CH₃, NH₃ or NH₄ group turns, a measured coupling is an average, and can be far smaller.", "The remaining notes are on the crystal's structure and ground state.", "In a crystal of molecules, the gap in r²SCAN+rVV10 was typically 35 to 45% narrower than by G₀W₀ in our tests."], "caution": "Some of these results are doubtful; see the notes after them.", "values": {"sites": {"C1": {"Vzz_1e21_V_per_m2": 2.88, "asymmetry": 0.01}, "C2": {"Vzz_1e21_V_per_m2": 0.57, "asymmetry": 0.92}, "C3": {"Vzz_1e21_V_per_m2": 2.98, "asymmetry": 0.16}, "C4": {"Vzz_1e21_V_per_m2": 0.67, "asymmetry": 0.75}, "C5": {"Vzz_1e21_V_per_m2": 3.56, "asymmetry": 0.11}, "C6": {"Vzz_1e21_V_per_m2": 2.55, "asymmetry": 0.28}, "C7": {"Vzz_1e21_V_per_m2": 0.63, "asymmetry": 0.73}, "C8": {"Vzz_1e21_V_per_m2": 3.2, "asymmetry": 0.23}, "C9": {"Vzz_1e21_V_per_m2": 0.7, "asymmetry": 0.5}, "C10": {"Vzz_1e21_V_per_m2": 2.0, "asymmetry": 0.72}, "C11": {"Vzz_1e21_V_per_m2": -3.19, "asymmetry": 0.4}, "C12": {"Vzz_1e21_V_per_m2": 2.82, "asymmetry": 0.08}, "C13": {"Vzz_1e21_V_per_m2": -2.78, "asymmetry": 0.85}, "C14": {"Vzz_1e21_V_per_m2": 3.32, "asymmetry": 0.73}, "C15": {"Vzz_1e21_V_per_m2": 3.22, "asymmetry": 0.21}, "C16": {"Vzz_1e21_V_per_m2": 3.24, "asymmetry": 0.11}, "C17": {"Vzz_1e21_V_per_m2": 2.7, "asymmetry": 0.4}, "H1": {"Vzz_1e21_V_per_m2": 2.76, "asymmetry": 0.04, "isotope": "2H", "quadrupole_coupling_size_MHz": 0.191, "highest_NQR_line_MHz": 0.145}, "H2": {"Vzz_1e21_V_per_m2": 2.81, "asymmetry": 0.08, "isotope": "2H", "quadrupole_coupling_size_MHz": 0.194, "highest_NQR_line_MHz": 0.15}, "H3": {"Vzz_1e21_V_per_m2": 2.78, "asymmetry": 0.09, "isotope": "2H", "quadrupole_coupling_size_MHz": 0.192, "highest_NQR_line_MHz": 0.148}, "H4": {"Vzz_1e21_V_per_m2": 2.79, "asymmetry": 0.04, "isotope": "2H", "quadrupole_coupling_size_MHz": 0.193, "highest_NQR_line_MHz": 0.147}, "H5": {"Vzz_1e21_V_per_m2": 2.94, "asymmetry": 0.03, "isotope": "2H", "quadrupole_coupling_size_MHz": 0.203, "highest_NQR_line_MHz": 0.154}, "H6": {"Vzz_1e21_V_per_m2": 3.42, "asymmetry": 0.19, "isotope": "2H", "quadrupole_coupling_size_MHz": 0.236, "highest_NQR_line_MHz": 0.189}, "H7": {"Vzz_1e21_V_per_m2": 2.77, "asymmetry": 0.03, "isotope": "2H", "quadrupole_coupling_size_MHz": 0.192, "highest_NQR_line_MHz": 0.145}, "H8": {"Vzz_1e21_V_per_m2": 2.88, "asymmetry": 0.07, "isotope": "2H", "quadrupole_coupling_size_MHz": 0.199, "highest_NQR_line_MHz": 0.153}, "H9": {"Vzz_1e21_V_per_m2": 2.71, "asymmetry": 0.03, "isotope": "2H", "quadrupole_coupling_size_MHz": 0.187, "highest_NQR_line_MHz": 0.142}, "H10": {"Vzz_1e21_V_per_m2": 2.83, "asymmetry": 0.03, "isotope": "2H", "quadrupole_coupling_size_MHz": 0.196, "highest_NQR_line_MHz": 0.148}, "H11": {"Vzz_1e21_V_per_m2": 2.76, "asymmetry": 0.03, "isotope": "2H", "quadrupole_coupling_size_MHz": 0.191, "highest_NQR_line_MHz": 0.144}, "H12": {"Vzz_1e21_V_per_m2": 2.85, "asymmetry": 0.03, "isotope": "2H", "quadrupole_coupling_size_MHz": 0.197, "highest_NQR_line_MHz": 0.149}, "H13": {"Vzz_1e21_V_per_m2": 2.78, "asymmetry": 0.03, "isotope": "2H", "quadrupole_coupling_size_MHz": 0.192, "highest_NQR_line_MHz": 0.145}, "H14": {"Vzz_1e21_V_per_m2": 2.89, "asymmetry": 0.03, "isotope": "2H", "quadrupole_coupling_size_MHz": 0.199, "highest_NQR_line_MHz": 0.151}, "H15": {"Vzz_1e21_V_per_m2": 2.83, "asymmetry": 0.03, "isotope": "2H", "quadrupole_coupling_size_MHz": 0.195, "highest_NQR_line_MHz": 0.148}, "H16": {"Vzz_1e21_V_per_m2": 2.89, "asymmetry": 0.06, "isotope": "2H", "quadrupole_coupling_size_MHz": 0.2, "highest_NQR_line_MHz": 0.153}, "H17": {"Vzz_1e21_V_per_m2": 2.88, "asymmetry": 0.05, "isotope": "2H", "quadrupole_coupling_size_MHz": 0.199, "highest_NQR_line_MHz": 0.151}, "H18": {"Vzz_1e21_V_per_m2": 2.92, "asymmetry": 0.06, "isotope": "2H", "quadrupole_coupling_size_MHz": 0.202, "highest_NQR_line_MHz": 0.155}, "O1": {"Vzz_1e21_V_per_m2": -22.1, "asymmetry": 0.68, "isotope": "17O", "quadrupole_coupling_size_MHz": 13.7, "highest_NQR_line_MHz": 3.82}, "O2": {"Vzz_1e21_V_per_m2": -15.5, "asymmetry": 0.19, "isotope": "17O", "quadrupole_coupling_size_MHz": 9.58, "highest_NQR_line_MHz": 2.85}, "O3": {"Vzz_1e21_V_per_m2": -22.0, "asymmetry": 0.7, "isotope": "17O", "quadrupole_coupling_size_MHz": 13.6, "highest_NQR_line_MHz": 3.78}, "N1": {"Vzz_1e21_V_per_m2": -7.2, "asymmetry": 0.25, "Vzz_axis": "at 85° to the line to its nearest atom, an H", "isotope": "14N", "quadrupole_coupling_size_MHz": 3.56, "highest_NQR_line_MHz": 2.89}, "N2": {"Vzz_1e21_V_per_m2": -2.31, "asymmetry": 0.15, "Vzz_axis": "at 62° to its shortest bond (to O)", "isotope": "14N", "quadrupole_coupling_size_MHz": 1.14, "highest_NQR_line_MHz": 0.9}}}, "structure": {"cell": {"a": 5.539, "b": 10.16, "c": 12.695, "alpha": 86.78, "beta": 78.34, "gamma": 85.3}, "sites": [["C", "2i", 0.0127, 0.2044, 0.3425], ["C", "2i", 0.0089, 0.9899, 0.7734], ["C", "2i", 0.0831, 0.7146, 0.5723], ["C", "2i", 0.1029, 0.8897, 0.2841], ["C", "2i", 0.1245, 0.8924, 0.687], ["C", "2i", 0.1518, 0.5313, 0.2122], ["C", "2i", 0.1923, 0.0713, 0.1419], ["C", "2i", 0.192, 0.4621, 0.1193], ["C", "2i", 0.1958, 0.0386, 0.8334], ["C", "2i", 0.3243, 0.7254, 0.5149], ["C", "2i", 0.328, 0.5203, 0.2781], ["C", "2i", 0.3653, 0.902, 0.6282], ["C", "2i", 0.4081, 0.381, 0.0923], ["C", "2i", 0.4399, 0.6397, 0.4248], ["C", "2i", 0.4179, 0.6333, 0.8421], ["C", "2i", 0.4648, 0.8195, 0.5447], ["C", "2i", 0.4569, 0.5634, 0.7492], ["H", "2i", 0.0446, 0.1616, 0.6631], ["H", "2i", 0.0305, 0.3593, 0.4467], ["H", "2i", -0.016, 0.5948, 0.2342], ["H", "2i", 0.1122, 0.1551, 0.0994], ["H", "2i", 0.0576, 0.4714, 0.068], ["H", "2i", 0.0979, 0.6316, 0.3897], ["H", "2i", 0.1001, 0.1099, 0.8917], ["H", "2i", 0.1987, 0.2178, 0.2989], ["H", "2i", 0.205, 0.8215, 0.2245], ["H", "2i", 0.2276, 0.9188, 0.3338], ["H", "2i", 0.2752, -0.0019, 0.0831], ["H", "2i", 0.3402, 0.1049, 0.1762], ["H", "2i", 0.2775, 0.9573, 0.8776], ["H", "2i", 0.2535, 0.6989, 0.8643], ["H", "2i", 0.3437, 0.0893, 0.7808], ["H", "2i", 0.3225, 0.5732, 0.6981], ["H", "2i", 0.3475, 0.1717, 0.499], ["H", "2i", 0.4779, 0.9757, 0.6478], ["O", "2i", 0.3047, 0.3301, 0.9333], ["O", "2i", 0.3353, 0.3844, 0.6005], ["O", "2i", 0.3622, 0.7676, 0.0252], ["N", "2i", 0.2749, 0.5928, 0.3708], ["N", "2i", 0.453, 0.3097, 0.9936]], "relaxed_in": "r²SCAN+rVV10", "starting_structure": "a measured one from the Crystallography Open Database"}, "ground_state": {"method": "r²SCAN+rVV10", "program": "dft", "energy_above_hull_meV_per_atom": 229, "magnetic_order": "none"}, "notes_on_the_results": {"notes": ["By Löwdin's projections, N1's p orbital along the axis of Vzz holds 1.58 electrons, and the two across it 1.24 each on average; N2's p orbital along the axis of Vzz holds 1.13 electrons, and the two across it 1.06 each on average. These counts move charge from anions to cations, so they compare only between sites with like neighbours, and to about 0.03 electron. In our tests such counts followed large changes of a gradient, but not always those of about 10%.", "Where the asymmetry is near 1, Vzz's sign and axis say little.", "The remaining notes are on the crystal's structure and ground state.", "Its volume ends 8% smaller than in the measured structure from which it began. The calculation leaves out thermal and zero-point expansion."]}, "run_times": {"this_property": ["r²SCAN+rVV10 single point with electric field gradients (80 atoms, 64 k-points): 26 s on 16 vCPUs (AMD EPYC).", "r²SCAN+rVV10 single point (80 atoms, 64 k-points): 71 s on 16 vCPUs (Intel Xeon).", "Together these used 26 vCPU-minutes."]}}